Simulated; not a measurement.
{"series": "Exchange of H in SiHCl3 with a co-reactant, in the gas", "what_changes": "the co-reactant", "about": "These values are gathered from the members' own records, and the series may have further members that aren't given here. A pair of members is compared in the methods that have both. The methods disagree on it if two put it in opposite orders, each by more than any stated margin, and it's otherwise too close to tell if one is within that margin. Signs are counted likewise. A percentage is null where the mean size is within the margin. Agreement between methods doesn't show that they're right.", "quantities": [{"quantity": "the reaction's enthalpy at 298 K, in kJ/mol", "methods_and_checks": ["Single points, in Gaussian bases, on PBE0-D3(BJ) structures, with shared vibrational and spin–orbit terms. CCSD(T) is in a triple-zeta basis, with MP2's correction to quadruple zeta. A member may never have been made. The check that follows covers only the members that are marked as within it. On 30 measured exchange enthalpies (nearly all the mean, per ligand, of replacing all of a centre's halides, methyls or hydrides with HF or water), ωB97M-V is off by a mean of 5 kJ/mol (11%), and passes the marks that were set beforehand."], "members": [{"member": "HF, which leaves F on the centre and gives H–H", "note": "It's within the check.", "ωB97M-V": -125.9, "PBE0-D3(BJ)": -114.9, "r²SCAN-D4": -133.1, "ωB97M(2)": -124.5, "CCSD(T)": -126.4}, {"member": "NH3, which leaves NH2 on the centre and gives H–H", "note": "It's within the check.", "ωB97M-V": -60.1, "PBE0-D3(BJ)": -54.8, "r²SCAN-D4": -62.3, "ωB97M(2)": -58.8, "CCSD(T)": -59.1}, {"member": "H2O, which leaves OH on the centre and gives H–H", "note": "It's within the check.", "ωB97M-V": -94.9, "PBE0-D3(BJ)": -86.8, "r²SCAN-D4": -100.4, "ωB97M(2)": -93.9, "CCSD(T)": -95.0}], "agreement": {"margin": 4.0, "all methods": {"on_each_member's_sign": {"agree": 3, "disagree": 0}, "on_each_pair's_order": {"agree": 3, "disagree": 0}}, "PBE0-D3(BJ) against ωB97M-V": {"on_each_member's_sign": {"agree": 3, "disagree": 0}, "on_each_pair's_order": {"agree": 3, "disagree": 0}, "mean_difference": 8.13, "mean_absolute_difference_as_percent_of_the_mean_size": 8.7, "mean_absolute_difference_in_changes_between_members_as_percent_of_their_mean_size": 8.7}, "r²SCAN-D4 against ωB97M-V": {"on_each_member's_sign": {"agree": 3, "disagree": 0}, "on_each_pair's_order": {"agree": 3, "disagree": 0}, "mean_difference": -4.97, "mean_absolute_difference_as_percent_of_the_mean_size": 5.3, "mean_absolute_difference_in_changes_between_members_as_percent_of_their_mean_size": 7.6}, "ωB97M(2) against ωB97M-V": {"on_each_member's_sign": {"agree": 3, "disagree": 0}, "on_each_pair's_order": {"agree": 3, "disagree": 0}, "mean_difference": 1.23, "mean_absolute_difference_as_percent_of_the_mean_size": 1.3, "mean_absolute_difference_in_changes_between_members_as_percent_of_their_mean_size": 0.6}, "CCSD(T) against ωB97M-V": {"on_each_member's_sign": {"agree": 3, "disagree": 0}, "on_each_pair's_order": {"agree": 3, "disagree": 0}, "mean_difference": 0.133, "mean_absolute_difference_as_percent_of_the_mean_size": 0.6, "mean_absolute_difference_in_changes_between_members_as_percent_of_their_mean_size": 2.3}}}, {"quantity": "the saddle point's enthalpy over the separate reactants at 298 K, in kJ/mol", "methods_and_checks": ["Single points, in Gaussian bases, on PBE0-D3(BJ) structures, with shared vibrational and spin–orbit terms. CCSD(T) is in a triple-zeta basis, with MP2's correction to quadruple zeta. A member may never have been made. The check that follows covers only the members that are marked as within it. A check on 9 measured activation energies (of β-hydride elimination from alkyls of B, Al and Ga, and of the decay of SiH4, Si2H6 and GeH4) missed its marks, as only 5 gave a saddle in PBE0. With ωB97M-V added for such saddles, 9 of the same cases give one, and ωB97M-V is off by a mean of 10 kJ/mol (6.3%), and most on Si2H6, whose saddle lies under its products. Its changes between like molecules are 83% off, and too few are clear for a verdict. Any complex of the two reactants isn't calculated here. Where a Lewis acid meets a base such as NH3 or H2O, the barrier from their complex can be higher by 100 kJ/mol or more."], "members": [{"member": "HF, which leaves F on the centre and gives H–H", "ωB97M-V": 137.7, "PBE0-D3(BJ)": 132.7, "r²SCAN-D4": 120.1, "ωB97M(2)": 145.3, "CCSD(T)": 150.9}, {"member": "NH3, which leaves NH2 on the centre and gives H–H", "ωB97M-V": 154.3, "PBE0-D3(BJ)": 138.6, "r²SCAN-D4": 137.1, "ωB97M(2)": 160.8, "CCSD(T)": 163.6}, {"member": "H2O, which leaves OH on the centre and gives H–H", "ωB97M-V": 139.4, "PBE0-D3(BJ)": 130.5, "r²SCAN-D4": 124.5, "ωB97M(2)": 146.6, "CCSD(T)": 150.3}], "agreement": {"margin": 4.0, "all methods": {"on_each_member's_sign": {"agree": 3, "disagree": 0}, "on_each_pair's_order": {"agree": 2, "disagree": 0, "too_close_to_tell": 1}}, "PBE0-D3(BJ) against ωB97M-V": {"on_each_member's_sign": {"agree": 3, "disagree": 0}, "on_each_pair's_order": {"agree": 2, "disagree": 0, "too_close_to_tell": 1}, "mean_difference": -9.87, "mean_absolute_difference_as_percent_of_the_mean_size": 6.9, "mean_absolute_difference_in_changes_between_members_as_percent_of_their_mean_size": 64.5}, "r²SCAN-D4 against ωB97M-V": {"on_each_member's_sign": {"agree": 3, "disagree": 0}, "on_each_pair's_order": {"agree": 2, "disagree": 0, "too_close_to_tell": 1}, "mean_difference": -16.6, "mean_absolute_difference_as_percent_of_the_mean_size": 11.5, "mean_absolute_difference_in_changes_between_members_as_percent_of_their_mean_size": 16.3}, "ωB97M(2) against ωB97M-V": {"on_each_member's_sign": {"agree": 3, "disagree": 0}, "on_each_pair's_order": {"agree": 2, "disagree": 0, "too_close_to_tell": 1}, "mean_difference": 7.1, "mean_absolute_difference_as_percent_of_the_mean_size": 4.9, "mean_absolute_difference_in_changes_between_members_as_percent_of_their_mean_size": 6.6}, "CCSD(T) against ωB97M-V": {"on_each_member's_sign": {"agree": 3, "disagree": 0}, "on_each_pair's_order": {"agree": 2, "disagree": 0, "too_close_to_tell": 1}, "mean_difference": 11.1, "mean_absolute_difference_as_percent_of_the_mean_size": 7.7, "mean_absolute_difference_in_changes_between_members_as_percent_of_their_mean_size": 23.5}}}]}